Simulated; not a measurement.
{"formula": "HfPtSn", "space_group": "F-43m", "property": "relaxed structure and ground state", "method": {"name": "r²SCAN+rVV10", "program": "dft", "spin_orbit_shift_from": {"band gap": "r²SCAN+rVV10+SOC", "formation energy": "r²SCAN+rVV10+SOC"}, "in_general": "The crystal is relaxed with density functional theory in a plane-wave PAW code, using r²SCAN+rVV10, with spin. That is r²SCAN, a meta-GGA functional, with the nonlocal rVV10 term for dispersion forces. DFT starts from a learned potential's guess (PET-MAD or PET-OMat) where that lies near the starting structure, and from the starting structure too where the guess goes far. A few collinear magnetic orders are tried wherever a moment survives, and the relaxation keeps the starting symmetry unless such an order lowers it. All this is at 0 K, for perfectly ordered crystals, without zero-point energy, spin–orbit coupling or a Hubbard U.", "caveats": ["In tests, the formation energies of hafnium's oxides and nitrides differed by up to 0.07 eV per atom between programs that used the same functional."]}, "structure": {"cell": {"a": 6.323}, "sites": [["Hf", "4a", 0, 0, 0], ["Pt", "4c", 0.25, 0.25, 0.25], ["Sn", "4b", 0.5, 0.5, 0.5]], "relaxed_in": "r²SCAN+rVV10", "starting_structure": "a calculated one from the Open Quantum Materials Database", "before_relaxation": {"space_group": "F-43m", "cell": {"a": 6.37}, "sites": [["Hf", "4a", 0, 0, 0], ["Pt", "4c", 0.25, 0.25, 0.25], ["Sn", "4b", 0.5, 0.5, 0.5]]}}, "values": {"volume_Å3_per_atom": 21.07, "density_g_per_cm3": 12.93, "formation_energy_eV_per_atom": -1.086, "cohesive_energy_eV_per_atom": 6.51, "band_gap_eV": 1.05, "least_direct_gap_eV": 2.18, "formation_energy_with_spin_orbit_eV_per_atom": -1.088, "band_gap_with_spin_orbit_eV": 0.94, "magnetic_order": "none"}, "notes_on_the_results": {"notes": ["Relaxed HfPtSn: space group F-43m, 3 atoms in the primitive cell, 21.07 Å³ per atom, 12.93 g/cm³", "Neighbours: Hf has 4 Pt at 2.74 Å and 6 Sn at 3.16 Å. Pt has 4 Sn at 2.74 Å and 4 Hf at 2.74 Å. Sn has 4 Pt at 2.74 Å and 6 Hf at 3.16 Å.", "Formation energy: −1.086 eV per atom, from hcp Hf (space group P6_3/mmc), fcc Pt (space group Fm-3m) and grey Sn (space group Fd-3m).", "Magnetism: no moments survive from a start with parallel spins.", "Band gap (r²SCAN+rVV10): 1.05 eV, indirect, from Γ to X. The least direct gap is 2.18 eV, at X.", "Band gap in r²SCAN+rVV10, with spin–orbit coupling: 0.94 eV, against 1.05 eV without it. With it the least direct gap is 2.21 eV.", "In r²SCAN+rVV10 the coupling lowers the formation energy by 0.002 eV per atom, to −1.088."]}, "run_times": {"this_calculation": ["The learned potential PET-MAD, first guess at the structure, which DFT may not use (3 atoms): 14 s on 4 vCPUs (AMD EPYC).", "r²SCAN+rVV10 single point, 3 runs (3 atoms): from 3 s (5×5×5 k-mesh) to 6 s (5×5×5 k-mesh, spin-polarised) on 4 vCPUs (AMD EPYC), summing to 14 s.", "r²SCAN+rVV10 relaxation (3 atoms, 5×5×5 k-mesh, 4 steps): 6 s on 4 vCPUs (AMD EPYC).", "r²SCAN+rVV10 single point with band energies, 3 runs (3 atoms, 5×5×5 k-mesh): from 4 s (bands at 12 k-points) to 5 s (bands at 6 k-points) on 4 vCPUs (AMD EPYC), summing to 14 s.", "r²SCAN+rVV10+SOC single point with band energies, 2 runs (3 atoms, 5×5×5 k-mesh): 5 s (bands at 9 k-points) and 5 s (with a search for the band edges over many further k-points) on 4 vCPUs (AMD EPYC).", "Together these used 3.9 vCPU-minutes."]}}